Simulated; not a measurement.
{"material": "amorphous La₆₁Hf₂₀Sr₁₉ oxide", "family": "amorphous high-κ oxides", "design": {"base": "La", "second": "Hf", "second_percent": 20, "third": "Sr", "third_percent": 19, "fourth": null, "fourth_percent": 0, "nitrogen": 0}, "nominal_atomic_percent": {"Hf": 7.98, "La": 24.35, "O": 60.08, "Sr": 7.58}, "method": "One cell of this glass, which learned potentials quenched from the melt and DFT then relaxed. One cell's values scatter about the glass's. Springs kept the hot anions from pairing. So fast a quench leaves more disorder than a real glass has, and the composition may really crystallise or unmix. VASP then calculated the cells in r²SCAN+rVV10 at one k-point, without spin. A cell counts as relaxed if no force is over 0.15 eV/Å. A learned potential proposes how the ions follow a strain or a field, and directions in which it slides are pinned. That can leave one cell's modulus a fifth too high. The moduli are Voigt's averages, an upper bound. Neighbours are counted within 1.32 times the cation's usual distance to its three nearest anions, and their means are over the cations. The mean bond length averages each kind of bond's median. The formation energy is from the elements' crystals and molecules, whose runs had their own cutoff and k-meshes, with no correction. The electrons' responses are plain r²SCAN's. The spectrum is of independent electrons on a finer mesh, with the empty bands raised by HSE06's shift. Tauc's line is fitted where α is 30,000 to 200,000 per cm, and no gap is given where it ends well below the cells' lowest transitions. The index is at 633 nm, from ε∞ in a finite field, with that spectrum's dispersion.", "check_against_measurements": {"summary": "Against measurements on dense films and bulk glasses of oxides and oxynitrides, this method's mean error, and its root-mean-square error in a change, were: density 1% low and 5% (45 cases); Young's modulus 18% low and 21% (29 cases); index 1% high and 3% (34 cases); dielectric constant κ 3% low and 37% (76 cases); Tauc gap 13% low and 23% (31 cases, and 1 with no value). Over amorphous materials of all sorts, they were 1% high and 2% for 50 bond lengths, and 1% high and 13% for 53 coordination numbers. No formation energy or thermal conductivity was compared.", "properties": {"density": {"bar": "met", "least_change_taken_as_resolved": "12%"}, "Young's modulus": {"bar": "missed, with an error in a change of 21% (23% among films), against a bar of 11% and 64% for predicting no change", "least_change_taken_as_resolved": "26%"}, "refractive index": {"bar": "missed, with an error in a change of 4.1% among films, against a bar of 3.5% and 19% for predicting no change", "least_change_taken_as_resolved": "7%"}, "dielectric constant κ": {"bar": "missed, with an error in a change of 37% (45% among films), against a bar of 15% and 90% for predicting no change", "least_change_taken_as_resolved": "57%"}, "Tauc gap": {"bar": "missed, with an error in a change of 23%, against a bar of 9% and 39% for predicting no change", "least_change_taken_as_resolved": "26%"}, "mean bond length": {"bar": "missed, with an error in a change of 2.7% among films, against a bar of 2% and 22% for predicting no change", "least_change_taken_as_resolved": "4%"}, "mean coordination number": {"bar": "missed, with an error in a change of 13% (15% among films), against a bar of 10% and 69% for predicting no change", "least_change_taken_as_resolved": "17%"}}}, "known_limit": "In the comparison with measurements, five of nine films with much La or Zr had a calculated κ of 1.6 to 1.8 times the measured one, though two of LaLuO₃ had a third too little. So a rise in κ that comes from adding either may not be real.", "atoms_in_the_cell": {"Hf": 8, "La": 24, "O": 59, "Sr": 7}, "density_g_per_cm3": 6.351, "youngs_modulus_gpa": 77.703, "mean_coordination": 6.154, "mean_bond_length_angstrom": 2.403, "formation_energy_ev_per_atom": -3.609, "static_dielectric_constant": 22.205, "refractive_index": 2.003, "tauc_gap_ev": 5.011, "bulk_modulus_gpa": 71.066, "shear_modulus_gpa": 29.483, "electronic_dielectric_constant": 3.891, "hse06_gap_between_levels_at_gamma_ev": 4.7, "failures": [], "structure_from_the_learned_potential": {"cubic_cell_side_angstrom": 11.801, "positions_angstrom": {"Hf": [[6.765, 1.358, 2.35], [6.252, 6.68, 4.394], [10.952, 6.012, 0.49], [7.29, 1.377, 8.267], [3.381, 5.891, 7.21], [0.107, 6.262, 4.86], [2.187, 6.438, 1.366], [9.628, 8.702, 5.219]], "La": [[8.037, 7.211, 10.665], [6.925, 11.024, 11.169], [0.688, 9.041, 3.032], [9.487, 2.323, 0.014], [3.621, 1.063, 2.944], [0.68, 0.355, 1.016], [9.769, 0.125, 3.275], [3.558, 8.805, 5.173], [2.197, 3.563, 11.058], [0.495, 0.683, 9.213], [9.179, 10.441, 8.659], [3.865, 0.659, 10.977], [5.447, 4.338, 0.976], [5.036, 8.348, 1.655], [0.985, 0.227, 5.265], [0.018, 9.17, 10.878], [6.515, 8.093, 7.55], [0.088, 5.755, 8.734], [8.846, 5.386, 6.645], [4.241, 11.39, 7.9], [8.639, 4.918, 2.79], [6.962, 11.062, 5.311], [5.841, 4.491, 9.134], [9.048, 8.986, 1.666]], "O": [[3.676, 7.106, 0.179], [4.396, 10.331, 10.071], [7.707, 6.277, 8.445], [2.302, 4.913, 8.737], [1.602, 5.358, 6.04], [5.898, 0.881, 6.816], [1.031, 5.41, 11.68], [7.62, 3.105, 1.507], [10.552, 7.631, 3.707], [11.411, 10.346, 8.808], [7.239, 9.182, 9.377], [0.294, 1.45, 7.101], [5.258, 2.815, 2.968], [10.712, 7.177, 6.44], [6.212, 6.253, 2.444], [1.789, 11.243, 3.051], [5.831, 0.817, 9.537], [5.595, 0.072, 3.602], [1.473, 11.082, 10.994], [10.387, 4.275, 1.274], [2.699, 1.425, 9.013], [6.731, 5.316, 11.078], [2.371, 2.294, 4.542], [6.954, 8.969, 0.567], [7.253, 4.855, 4.741], [5.441, 0.551, 0.895], [10.307, 6.244, 10.476], [10.413, 4.766, 4.518], [10.987, 10.336, 1.704], [8.581, 0.41, 7.107], [1.065, 5.675, 3.12], [0.987, 7.822, 9.356], [4.473, 3.392, 10.856], [5.33, 9.844, 6.526], [2.493, 10.696, 6.46], [5.599, 8.548, 3.886], [8.581, 9.832, 3.865], [8.46, 9.446, 6.739], [7.494, 3.251, 7.67], [7.898, 1.377, 4.069], [2.529, 1.766, 0.916], [3.033, 7.889, 7.246], [4.348, 4.125, 6.801], [8.525, 0.742, 9.899], [0.005, 2.143, 10.945], [9.524, 9.279, 11.025], [9.154, 6.717, 1.201], [8.166, 0.266, 1.291], [2.866, 7.947, 2.625], [7.863, 7.34, 5.383], [4.517, 6.449, 5.367], [11.095, 10.135, 5.13], [4.853, 6.461, 8.543], [10.566, 4.302, 7.666], [11.092, 1.52, 4.41], [3.153, 4.697, 1.597], [1.268, 7.95, 4.973], [10.675, 1.583, 1.684], [0.354, 7.618, 1.035]], "Sr": [[0.772, 8.948, 7.168], [0.097, 3.306, 3.053], [6.033, 2.894, 5.417], [3.196, 4.603, 4.079], [3.416, 8.086, 9.782], [2.184, 2.978, 7.067], [10.016, 2.318, 6.337]]}}, "structure_relaxed_by_dft": {"cubic_cell_side_angstrom": 11.821, "positions_angstrom": {"Hf": [[6.767, 1.342, 2.358], [6.276, 6.686, 4.405], [10.972, 6.017, 0.494], [7.306, 1.371, 8.281], [3.39, 5.902, 7.203], [0.096, 6.29, 4.866], [2.181, 6.427, 1.384], [9.644, 8.723, 5.228]], "La": [[8.071, 7.234, 10.679], [6.983, 11.032, 11.209], [0.69, 9.055, 3.032], [9.486, 2.257, 0.059], [3.615, 1.081, 2.937], [0.685, 0.365, 1.015], [9.797, 0.132, 3.313], [3.565, 8.813, 5.165], [2.219, 3.559, 11.036], [0.514, 0.65, 9.237], [9.19, 10.467, 8.651], [3.9, 0.645, 10.986], [5.451, 4.334, 0.982], [5.06, 8.282, 1.644], [0.978, 0.235, 5.273], [11.803, 9.165, 10.89], [6.52, 8.118, 7.563], [0.099, 5.802, 8.729], [8.873, 5.416, 6.636], [4.251, 11.393, 7.897], [8.654, 4.927, 2.779], [6.956, 11.071, 5.299], [5.879, 4.543, 9.163], [9.066, 9.015, 1.682]], "O": [[3.659, 7.086, 0.178], [4.343, 10.343, 10.027], [7.712, 6.304, 8.455], [2.308, 4.917, 8.746], [1.587, 5.388, 6.051], [5.913, 0.883, 6.835], [1.028, 5.368, 11.733], [7.631, 3.092, 1.511], [10.564, 7.654, 3.712], [11.416, 10.351, 8.819], [7.245, 9.224, 9.382], [0.3, 1.45, 7.132], [5.288, 2.801, 2.984], [10.73, 7.207, 6.45], [6.251, 6.224, 2.461], [1.796, 11.265, 3.069], [5.869, 0.782, 9.568], [5.577, 0.068, 3.602], [1.446, 11.057, 11.029], [10.388, 4.283, 1.283], [2.688, 1.457, 9.069], [6.723, 5.381, 11.11], [2.343, 2.294, 4.531], [6.965, 8.976, 0.563], [7.268, 4.864, 4.774], [5.466, 0.54, 0.899], [10.368, 6.354, 10.497], [10.416, 4.804, 4.533], [11.013, 10.365, 1.703], [8.595, 0.428, 7.101], [1.057, 5.69, 3.136], [0.989, 7.854, 9.357], [4.5, 3.432, 10.857], [5.332, 9.855, 6.524], [2.498, 10.721, 6.454], [5.627, 8.543, 3.884], [8.597, 9.852, 3.873], [8.468, 9.467, 6.736], [7.486, 3.256, 7.711], [7.896, 1.335, 4.072], [2.563, 1.747, 0.887], [3.012, 7.892, 7.247], [4.311, 4.132, 6.721], [8.573, 0.755, 9.904], [11.82, 2.074, 10.986], [9.509, 9.356, 11.047], [9.179, 6.742, 1.195], [8.2, 0.269, 1.298], [2.877, 7.945, 2.633], [7.897, 7.359, 5.37], [4.549, 6.489, 5.405], [11.115, 10.165, 5.114], [4.853, 6.47, 8.535], [10.599, 4.344, 7.661], [11.103, 1.551, 4.455], [3.188, 4.715, 1.653], [1.268, 7.971, 4.976], [10.717, 1.585, 1.744], [0.349, 7.616, 1.046]], "Sr": [[0.78, 8.976, 7.168], [0.086, 3.318, 3.075], [6.047, 2.892, 5.434], [3.197, 4.609, 4.115], [3.401, 8.077, 9.795], [2.168, 2.991, 7.08], [10.057, 2.335, 6.386]]}}, "run_times": ["melt and quench on the learned potential PET-MAD-S 1.6 (with VASP's single points, to correct its pressure), 6 runs (98 to 100 atoms): 9,315 to 23,705 s each on 4 vCPUs (AMD EPYC).", "r²SCAN+rVV10 relaxation in VASP, 6 runs (98 to 100 atoms): 847 to 4,164 s each on 16 vCPUs (AMD EPYC, Intel Xeon).", "r²SCAN response to a field in VASP, 4 runs (98 to 100 atoms): 1,720 to 3,802 s each on 16 vCPUs (AMD EPYC, Intel Xeon).", "r²SCAN+rVV10 force constants in VASP, 4 runs (98 to 100 atoms): 1,375 to 3,470 s each on 16 vCPUs (AMD EPYC, Intel Xeon).", "r²SCAN+rVV10 elastic constants in VASP, 6 runs (98 to 100 atoms): 2,058 to 4,264 s each on 16 vCPUs (AMD EPYC, Intel Xeon).", "HSE06 levels in VASP, 4 runs (98 to 100 atoms): 380 to 560 s each on 16 vCPUs (AMD EPYC, Intel Xeon).", "r²SCAN optical spectrum in VASP, 4 runs (98 to 100 atoms): 1,429 to 2,202 s each on 16 vCPUs (AMD EPYC, Intel Xeon)."]}